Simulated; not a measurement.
{"formula": "Sc4CuIn3", "space_group": "P4/mmm", "property": "a calculation that gave no result", "of": {"calculation": "magnetocrystalline anisotropy", "settings": {"functional": "r2SCAN", "self-consistent": false}}, "method": {"name": "magnetocrystalline anisotropy, for the crystal as relaxed in r²SCAN", "program": "dft"}, "notes": ["The remaining notes are on the crystal's structure and ground state.", "r²SCAN can give a metal moments that are too large, or that the real one lacks, and can choose the wrong order."], "caution": "The crystal's structure or ground state is in some doubt; see the notes after the results.", "structure": {"cell": {"a": 3.271, "c": 15.702}, "sites": [["Sc", "2g", 0, 0, 0.0999], ["Sc", "2g", 0, 0, 0.366], ["Cu", "1c", 0.5, 0.5, 0], ["In", "1d", 0.5, 0.5, 0.5], ["In", "2h", 0.5, 0.5, 0.2325]], "relaxed_in": "r²SCAN", "starting_structure": "a calculated one from the Alexandria database"}, "ground_state": {"method": "r²SCAN", "program": "dft", "energy_above_hull_meV_per_atom": 19, "magnetic_order": "antiferromagnetic", "kind_of_order_is_decided_in_this_method": false}, "notes_on_the_results": {"notes": ["The anisotropy is not settled, since the spins' response to spin–orbit coupling could not be solved.", "The remaining notes are on the crystal's structure and ground state.", "The magnetic order is undecided, since the lowest states are too close to rank with confidence."]}, "run_times": {"this_calculation": ["r²SCAN single point with force-theorem magnetic anisotropy, stopped by an error (8 atoms, 288 k-points, spin-polarised): 51 s on 16 vCPUs (AMD EPYC)."]}}